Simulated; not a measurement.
{"formula": "LiGaO2", "space_group": "Pna2_1", "property": "an insulator's quasiparticle gap, as photoemission measures it", "method": {"name": "G₀W₀, starting from the crystal as relaxed in r²SCAN", "program": "dft", "settings": {"start": "r²SCAN"}, "as_run": ["G₀W₀ from r²SCAN, by the DFT code, on the structure that r²SCAN relaxed in the DFT code, with the screening's full dependence on frequency and without spin–orbit coupling or phonons."], "by_quantity": ["band gap, least direct gap: G₀W₀ from r²SCAN"], "in_general": "One step of many-body perturbation theory corrects a starting functional's band edges for screened exchange and correlation. Excitons, phonons and spin–orbit coupling, which usually lower absorption edges, are left out. Started from r²SCAN it averaged 0.1 eV above 24 simple solids' measured gaps, and started from HSE06 0.3, scattering by 0.2. From r²SCAN, shallow filled d levels left gaps too narrow, by 1.4 eV in CuCl and 0.5 in ZnO, probably partly because our basis is incomplete. The DFT code calculates the quasiparticle levels. Our own scripts extrapolate them in plane waves and k-points, interpolate the corrections onto the crystal's denser bands, and for heavy atoms may estimate spin–orbit coupling from its effect in r²SCAN."}, "notes": ["G₀W₀ from r²SCAN, by the DFT code, on the structure that r²SCAN relaxed in the DFT code, with the screening's full dependence on frequency and without spin–orbit coupling or phonons."], "structure": {"cell": {"a": 5.394, "b": 6.35, "c": 5.007}, "sites": [["Li", "4a", 0.0821, 0.1243, 0], ["Ga", "4a", 0.0828, 0.6261, -0.0042], ["O", "4a", 0.07, 0.6133, 0.6258], ["O", "4a", 0.0911, 0.1374, 0.6053]], "relaxed_in": "r²SCAN", "starting_structure": "a measured one from the Crystallography Open Database"}, "values": {"band_gap_by_G₀W₀_from_r²SCAN_in_eV": 6.2, "least_direct_gap_by_G₀W₀_from_r²SCAN_in_eV": 6.2, "excess_of_the_least_direct_gap_over_the_band_gap_by_G₀W₀_from_r²SCAN_in_eV": 0}, "notes_on_the_results": {"notes": ["Band gap by G₀W₀: 6.20 eV, direct, at Γ.", "In r²SCAN, G₀W₀'s two edge states lie 3.97 eV apart. With bare exact exchange in place of r²SCAN's exchange and correlation they would lie 13.3 eV apart, so screening takes back 7.1 eV. The quasiparticles' weights Z are 0.79 at the top and 0.85 at the bottom.", "Convergence: 32 k-points, with the screening and the empty bands cut off at 100 eV, give an unconverged 5.76 eV. Extrapolating the mesh, from 16 and 32 points, changes that by −0.01 eV. Extrapolating the basis, by runs with harder PAW files and cutoffs of up to 260 eV on a coarser mesh, and by a remainder that is fitted to higher cutoffs in small cells, changes it by +0.45 eV. The numerical error is about ±0.08 eV, mostly from the basis.", "Spin–orbit coupling changes r²SCAN's gap by under 0.02 eV."], "on_the_method": {"caveats": ["The numerical error is about ±0.08 eV, mostly from the basis."], "uncertainty_of_the_calculation": {"band gap": "0.08 eV"}}}, "run_times": {"this_calculation": ["G₀W₀@r²SCAN quasiparticle energies with their ground state, 5 runs (16 atoms): from 28 s (4 k-points, 445 bands, 100 eV screening cutoff) to 16 min (32 k-points, 445 bands, 100 eV screening cutoff) on 4 vCPUs (AMD EPYC), summing to 32 min.", "G₀W₀@r²SCAN quasiparticle energies with their ground state (16 atoms, 4 k-points, 1,705 bands, 260 eV screening cutoff): 3.9 min on 16 vCPUs (AMD EPYC).", "r²SCAN single point with band energies, 2 runs (16 atoms, 54 k-points): 6 s (bands at 7 k-points) and 9 s (bands at 1 k-point) on 4 vCPUs.", "r²SCAN+SOC single point with band energies (16 atoms, 54 k-points, with a search for the band edges over many further k-points): 62 s on 16 vCPUs (AMD EPYC).", "Together these used 3.4 vCPU-hours."]}}